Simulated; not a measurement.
{"series": "Fluorite oxides with 4 Y on cation sites and 2 anion vacancies, in a cell of 32 formula units, stress-free", "what_changes": "the host", "about": "These values are gathered from the members' own records, and the series may have further members that aren't given here. A pair of members is compared in the methods that have both. The methods disagree on it if two put it in opposite orders, each by more than any stated margin, and it's otherwise too close to tell if one is within that margin. Signs are counted likewise. A percentage is null where the mean size is within the margin. Agreement between methods doesn't show that they're right.", "quantities": [{"quantity": "the monoclinic (P2₁/c) phase's energy over the polar phase's, in meV per formula unit", "methods_and_checks": ["DFT, from structures that the learned potential PET-MAD proposed. Each semilocal functional has its own relaxations, and any other method is a single point on those of r²SCAN+rVV10. The nearest checks against measurements follow, for r²SCAN+rVV10. The tetragonal phase's energy over the monoclinic's at 0 K, against the heats of that change in hot HfO2 and ZrO2: 28% too high on 2 values (mark 30%); the change is 98% off. This missed our marks. Whether the dopants with which one lab found a high remanent polarisation (Y, La, Sr, Ba, Nd, Sm and Er) favour polar over monoclinic HfO2, at 6.25%, more than those with a low one (Al, Ga, In, Mg, Co and Ni): 42 of 42 pairs go the right way. This met our marks. The order within either group wasn't tested. Which way HfO2's phases move with more Y, Sr, Ba, Mg or Ce, against experiment: 5 of 6 go the right way. This met our marks. The wrong one is Mg's."], "members": [{"member": "Hf0.5Zr0.5O2", "r²SCAN": -29.3, "PBEsol": -29.1, "LDA": -15.0, "HSE06": -39.8}, {"member": "HfO2", "r²SCAN": -35.2, "PBEsol": -33.7, "LDA": -21.2, "HSE06": -43.6}, {"member": "ZrO2", "note": "Its own record lists a doubt. Of two searches for the stress-free polar phase, before any neutral vacancy was added, the less distorted cell was kept, which lay 15% of the way to another phase or variant. The other, at 28%, was 20 meV per formula unit lower in r²SCAN+rVV10.", "r²SCAN": -42.5, "PBEsol": -43.0, "LDA": -31.2, "HSE06": -54.2}, {"member": "Hf0.75Zr0.25O2", "r²SCAN": -31.6, "PBEsol": -30.8, "LDA": -17.2, "HSE06": -41.6}, {"member": "Hf0.25Zr0.75O2", "note": "Its own record lists a doubt. Of two searches for the stress-free polar phase, before any neutral vacancy was added, the less distorted cell was kept, which lay 18% of the way to another phase or variant. The other, at 44%, was 23 meV per formula unit lower in r²SCAN+rVV10.", "r²SCAN": -47.4, "PBEsol": -46.2, "LDA": -32.6, "HSE06": -59.2}]}, {"quantity": "the tetragonal (P4₂/nmc) phase's energy over the polar phase's, in meV per formula unit", "methods_and_checks": ["DFT, from structures that the learned potential PET-MAD proposed. Each semilocal functional has its own relaxations, and any other method is a single point on those of r²SCAN+rVV10. The nearest checks against measurements follow, for r²SCAN+rVV10. The tetragonal phase's energy over the monoclinic's at 0 K, against the heats of that change in hot HfO2 and ZrO2: 28% too high on 2 values (mark 30%); the change is 98% off. This missed our marks. Whether the dopants with which one lab found a high remanent polarisation (Y, La, Sr, Ba, Nd, Sm and Er) favour polar over monoclinic HfO2, at 6.25%, more than those with a low one (Al, Ga, In, Mg, Co and Ni): 42 of 42 pairs go the right way. This met our marks. The order within either group wasn't tested. Which way HfO2's phases move with more Y, Sr, Ba, Mg or Ce, against experiment: 5 of 6 go the right way. This met our marks. The wrong one is Mg's."], "members": [{"member": "Hf0.5Zr0.5O2", "r²SCAN": -9.5, "LDA": -33.1, "HSE06": -11.6}, {"member": "HfO2", "note": "Its own record lists a doubt. The cell that is listed as tetragonal is so only on average. It has distorted with the cell's own period, and only 67% of the Hf and Zr that could have eight bonds keep them. An undistorted tetragonal phase would lie higher.", "r²SCAN": -3.7, "PBEsol": -9.3, "LDA": -21.7, "HSE06": -7.5}, {"member": "ZrO2", "note": "Its own record lists a doubt. Of two searches for the stress-free polar phase, before any neutral vacancy was added, the less distorted cell was kept, which lay 15% of the way to another phase or variant. The other, at 28%, was 20 meV per formula unit lower in r²SCAN+rVV10.", "r²SCAN": -43.6, "PBEsol": -49.0, "LDA": -73.5, "HSE06": -42.5}, {"member": "Hf0.75Zr0.25O2", "note": "Its own record lists a doubt. Of the Hf and Zr that could have eight bonds in the tetragonal cell, fewer keep them in r²SCAN (38%) than in r²SCAN+rVV10 (90%). So that cell has distorted there, and part of the difference between the functionals is one of structure.", "PBEsol": -6.1, "LDA": -22.7, "HSE06": -2.7}, {"member": "Hf0.25Zr0.75O2", "note": "Its own record lists a doubt. Of two searches for the stress-free polar phase, before any neutral vacancy was added, the less distorted cell was kept, which lay 18% of the way to another phase or variant. The other, at 44%, was 23 meV per formula unit lower in r²SCAN+rVV10.", "r²SCAN": -39.5, "PBEsol": -43.1, "LDA": -62.2, "HSE06": -40.5}]}, {"quantity": "the polar phase's gap, in eV", "methods_and_checks": ["DFT, from structures that the learned potential PET-MAD proposed. Each semilocal functional has its own relaxations, and any other method is a single point on those of r²SCAN+rVV10. The gap counts a defect's level. The nearest checks against measurements follow. The HSE06 gap, against a film of Hf0.5Zr0.5O2: 6% too high on 1 value (mark 10%). This met our marks."], "members": [{"member": "Hf0.5Zr0.5O2", "r²SCAN+rVV10": 4.18, "r²SCAN": 4.22, "PBEsol": 3.75, "LDA": 3.74, "HSE06": 5.31}, {"member": "HfO2", "r²SCAN+rVV10": 4.27, "r²SCAN": 4.33, "PBEsol": 3.83, "LDA": 3.82, "HSE06": 5.41}, {"member": "ZrO2", "note": "Its own record lists a doubt. Of two searches for the stress-free polar phase, before any neutral vacancy was added, the less distorted cell was kept, which lay 15% of the way to another phase or variant. The other, at 28%, was 20 meV per formula unit lower in r²SCAN+rVV10.", "r²SCAN+rVV10": 3.87, "r²SCAN": 3.93, "PBEsol": 3.46, "LDA": 3.44, "HSE06": 4.96}, {"member": "Hf0.75Zr0.25O2", "r²SCAN+rVV10": 4.26, "r²SCAN": 4.3, "PBEsol": 3.81, "LDA": 3.81, "HSE06": 5.39}, {"member": "Hf0.25Zr0.75O2", "note": "Its own record lists a doubt. Of two searches for the stress-free polar phase, before any neutral vacancy was added, the less distorted cell was kept, which lay 18% of the way to another phase or variant. The other, at 44%, was 23 meV per formula unit lower in r²SCAN+rVV10.", "r²SCAN+rVV10": 4.09, "r²SCAN": 4.12, "PBEsol": 3.6, "LDA": 3.61, "HSE06": 5.18}], "agreement": {"margin": 0.03, "all methods": {"on_each_member's_sign": {"agree": 5, "disagree": 0}, "on_each_pair's_order": {"agree": 9, "disagree": 0, "too_close_to_tell": 1}}, "r²SCAN against r²SCAN+rVV10": {"on_each_member's_sign": {"agree": 5, "disagree": 0}, "on_each_pair's_order": {"agree": 9, "disagree": 0, "too_close_to_tell": 1}, "mean_difference": 0.046, "mean_absolute_difference_as_percent_of_the_mean_size": 1.1, "mean_absolute_difference_in_changes_between_members_as_percent_of_their_mean_size": 8.2}, "PBEsol against r²SCAN+rVV10": {"on_each_member's_sign": {"agree": 5, "disagree": 0}, "on_each_pair's_order": {"agree": 9, "disagree": 0, "too_close_to_tell": 1}, "mean_difference": -0.444, "mean_absolute_difference_as_percent_of_the_mean_size": 10.7, "mean_absolute_difference_in_changes_between_members_as_percent_of_their_mean_size": 18.6}, "LDA against r²SCAN+rVV10": {"on_each_member's_sign": {"agree": 5, "disagree": 0}, "on_each_pair's_order": {"agree": 9, "disagree": 0, "too_close_to_tell": 1}, "mean_difference": -0.45, "mean_absolute_difference_as_percent_of_the_mean_size": 10.9, "mean_absolute_difference_in_changes_between_members_as_percent_of_their_mean_size": 11.3}, "HSE06 against r²SCAN+rVV10": {"on_each_member's_sign": {"agree": 5, "disagree": 0}, "on_each_pair's_order": {"agree": 9, "disagree": 0, "too_close_to_tell": 1}, "mean_difference": 1.12, "mean_absolute_difference_as_percent_of_the_mean_size": 27.0, "mean_absolute_difference_in_changes_between_members_as_percent_of_their_mean_size": 14.4}}}, {"quantity": "the barrier to uniform reversal by the tetragonal structure, in meV per formula unit", "methods_and_checks": ["DFT, from structures that the learned potential PET-MAD proposed. Each semilocal functional has its own relaxations, and any other method is a single point on those of r²SCAN+rVV10. A barrier is its top over the starting state, so it leaves out the larger climb from any lower structure on the way. Barriers have no measured values. The nearest checks against measurements follow, for r²SCAN+rVV10. The steepest slope of a uniform reversal's energy against its polarisation, on the route where it's least, against the coercive fields along c of (111) HfO2 films with Ce, Y or Zr: 7.7 times as large on 5 values (mark 50%). This missed our marks. Films switch by nuclei and moving walls."], "members": [{"member": "Hf0.5Zr0.5O2", "note": "No value, as the reversed state relaxed to a structure nearer to the tetragonal phase."}, {"member": "HfO2", "note": "Its own record lists a doubt. In LDA, the reversed state of the route by the tetragonal structure relaxed to a structure nearer to the tetragonal phase.", "r²SCAN+rVV10": 39.0, "r²SCAN": 41.3, "PBEsol": 35.9, "HSE06": 36.4}, {"member": "ZrO2", "note": "No value, as the reversed state relaxed to a structure nearer to the tetragonal phase."}, {"member": "Hf0.75Zr0.25O2", "note": "Its own record lists a doubt. In LDA, the reversed state of the route by the tetragonal structure relaxed to a structure nearer to the tetragonal phase.", "r²SCAN+rVV10": 35.1, "r²SCAN": 37.3, "PBEsol": 32.7, "HSE06": 33.4}, {"member": "Hf0.25Zr0.75O2", "note": "Its own record lists a doubt. Of two searches for the stress-free polar phase, before any neutral vacancy was added, the less distorted cell was kept, which lay 18% of the way to another phase or variant. The other, at 44%, was 23 meV per formula unit lower in r²SCAN+rVV10.", "r²SCAN+rVV10": 19.9, "r²SCAN": 21.9, "PBEsol": 19.4, "LDA": 12.1, "HSE06": 21.9}], "agreement": {"margin": 2.0, "all methods": {"on_each_member's_sign": {"agree": 3, "disagree": 0}, "on_each_pair's_order": {"agree": 3, "disagree": 0}}, "r²SCAN against r²SCAN+rVV10": {"on_each_member's_sign": {"agree": 3, "disagree": 0}, "on_each_pair's_order": {"agree": 3, "disagree": 0}, "mean_difference": 2.17, "mean_absolute_difference_as_percent_of_the_mean_size": 6.9, "mean_absolute_difference_in_changes_between_members_as_percent_of_their_mean_size": 1.6}, "PBEsol against r²SCAN+rVV10": {"on_each_member's_sign": {"agree": 3, "disagree": 0}, "on_each_pair's_order": {"agree": 3, "disagree": 0}, "mean_difference": -2.0, "mean_absolute_difference_as_percent_of_the_mean_size": 6.4, "mean_absolute_difference_in_changes_between_members_as_percent_of_their_mean_size": 13.6}, "HSE06 against r²SCAN+rVV10": {"on_each_member's_sign": {"agree": 3, "disagree": 0}, "on_each_pair's_order": {"agree": 3, "disagree": 0}, "mean_difference": -0.767, "mean_absolute_difference_as_percent_of_the_mean_size": 6.7, "mean_absolute_difference_in_changes_between_members_as_percent_of_their_mean_size": 24.1}}}, {"quantity": "the barrier to uniform reversal across the cation planes, in meV per formula unit", "methods_and_checks": ["DFT, from structures that the learned potential PET-MAD proposed. Each semilocal functional has its own relaxations, and any other method is a single point on those of r²SCAN+rVV10. A barrier is its top over the starting state, so it leaves out the larger climb from any lower structure on the way. Barriers have no measured values. The nearest checks against measurements follow, for r²SCAN+rVV10. The steepest slope of a uniform reversal's energy against its polarisation, on the route where it's least, against the coercive fields along c of (111) HfO2 films with Ce, Y or Zr: 7.7 times as large on 5 values (mark 50%). This missed our marks. Films switch by nuclei and moving walls."], "members": [{"member": "Hf0.5Zr0.5O2", "note": "Its own record lists a doubt. In LDA, the reversed state of the route across the cation planes relaxed to a structure nearer to the cubic phase.", "r²SCAN+rVV10": 167.5, "r²SCAN": 175.2, "PBEsol": 164.2, "HSE06": 191.6}, {"member": "HfO2", "r²SCAN+rVV10": 181.7, "r²SCAN": 190.0, "PBEsol": 176.7, "LDA": 177.4, "HSE06": 204.1}, {"member": "ZrO2", "note": "No value, as the reversed state relaxed to a structure nearer to the tetragonal phase."}, {"member": "Hf0.75Zr0.25O2", "r²SCAN+rVV10": 174.8, "r²SCAN": 182.8, "PBEsol": 170.4, "LDA": 171.7, "HSE06": 197.7}, {"member": "Hf0.25Zr0.75O2", "note": "No value, as the reversed state relaxed to a structure nearer to the cubic phase."}], "agreement": {"margin": 2.0, "all methods": {"on_each_member's_sign": {"agree": 3, "disagree": 0}, "on_each_pair's_order": {"agree": 3, "disagree": 0}}, "r²SCAN against r²SCAN+rVV10": {"on_each_member's_sign": {"agree": 3, "disagree": 0}, "on_each_pair's_order": {"agree": 3, "disagree": 0}, "mean_difference": 8.0, "mean_absolute_difference_as_percent_of_the_mean_size": 4.6, "mean_absolute_difference_in_changes_between_members_as_percent_of_their_mean_size": 4.2}, "PBEsol against r²SCAN+rVV10": {"on_each_member's_sign": {"agree": 3, "disagree": 0}, "on_each_pair's_order": {"agree": 3, "disagree": 0}, "mean_difference": -4.23, "mean_absolute_difference_as_percent_of_the_mean_size": 2.4, "mean_absolute_difference_in_changes_between_members_as_percent_of_their_mean_size": 12.0}, "HSE06 against r²SCAN+rVV10": {"on_each_member's_sign": {"agree": 3, "disagree": 0}, "on_each_pair's_order": {"agree": 3, "disagree": 0}, "mean_difference": 23.1, "mean_absolute_difference_as_percent_of_the_mean_size": 13.2, "mean_absolute_difference_in_changes_between_members_as_percent_of_their_mean_size": 12.0}, "LDA against r²SCAN+rVV10": {"on_each_member's_sign": {"agree": 2, "disagree": 0}, "on_each_pair's_order": {"agree": 1, "disagree": 0}, "mean_difference": -3.7, "mean_absolute_difference_as_percent_of_the_mean_size": 2.1, "mean_absolute_difference_in_changes_between_members_as_percent_of_their_mean_size": 17.4}}}, {"quantity": "the barrier on the lowest free path found, in meV per formula unit", "methods_and_checks": ["DFT, from structures that the learned potential PET-MAD proposed. Each semilocal functional has its own relaxations, and any other method is a single point on those of r²SCAN+rVV10. A barrier is its top over the starting state, so it leaves out the larger climb from any lower structure on the way. On a free path the rows of atoms needn't reverse in step, so its barrier depends on the cell's size. The main method is r²SCAN+rVV10. The other methods have only the saddle that is highest in the main one. Barriers have no measured values. The nearest checks against measurements follow, for r²SCAN+rVV10. The steepest slope of a uniform reversal's energy against its polarisation, on the route where it's least, against the coercive fields along c of (111) HfO2 films with Ce, Y or Zr: 7.7 times as large on 5 values (mark 50%). This missed our marks. Films switch by nuclei and moving walls."], "members": [{"member": "Hf0.5Zr0.5O2", "note": "Not every route had a reversed state to search towards.", "r²SCAN+rVV10": 68.7, "r²SCAN": 66.1, "PBEsol": 62.8, "LDA": 67.9, "HSE06": 66.8}, {"member": "HfO2", "note": "Its rows are in step at its top.", "r²SCAN+rVV10": 35.7, "r²SCAN": 36.1, "PBEsol": 32.9, "LDA": 30.9, "HSE06": 32.6}, {"member": "ZrO2", "note": "No value, for a reason that its own record gives."}, {"member": "Hf0.75Zr0.25O2", "note": "Its rows are in step at its top. Its own record lists a doubt. In LDA no saddle was found near the free path's top, so it has no value there.", "r²SCAN+rVV10": 32.8, "r²SCAN": 33.5, "PBEsol": 30.6, "HSE06": 30.6}, {"member": "Hf0.25Zr0.75O2", "note": "Not every route had a reversed state to search towards. Its own record lists a doubt. Of two searches for the stress-free polar phase, before any neutral vacancy was added, the less distorted cell was kept, which lay 18% of the way to another phase or variant. The other, at 44%, was 23 meV per formula unit lower in r²SCAN+rVV10.", "r²SCAN+rVV10": 9.5, "r²SCAN": 11.5, "PBEsol": 9.8, "LDA": 4.1, "HSE06": 11.0}], "agreement": {"margin": 2.0, "all methods": {"on_each_member's_sign": {"agree": 4, "disagree": 0}, "on_each_pair's_order": {"agree": 5, "disagree": 0, "too_close_to_tell": 1}}, "r²SCAN against r²SCAN+rVV10": {"on_each_member's_sign": {"agree": 4, "disagree": 0}, "on_each_pair's_order": {"agree": 6, "disagree": 0}, "mean_difference": 0.125, "mean_absolute_difference_as_percent_of_the_mean_size": 3.9, "mean_absolute_difference_in_changes_between_members_as_percent_of_their_mean_size": 7.8}, "PBEsol against r²SCAN+rVV10": {"on_each_member's_sign": {"agree": 4, "disagree": 0}, "on_each_pair's_order": {"agree": 6, "disagree": 0}, "mean_difference": -2.65, "mean_absolute_difference_as_percent_of_the_mean_size": 7.6, "mean_absolute_difference_in_changes_between_members_as_percent_of_their_mean_size": 10.6}, "HSE06 against r²SCAN+rVV10": {"on_each_member's_sign": {"agree": 4, "disagree": 0}, "on_each_pair's_order": {"agree": 5, "disagree": 0, "too_close_to_tell": 1}, "mean_difference": -1.43, "mean_absolute_difference_as_percent_of_the_mean_size": 5.9, "mean_absolute_difference_in_changes_between_members_as_percent_of_their_mean_size": 7.8}, "LDA against r²SCAN+rVV10": {"on_each_member's_sign": {"agree": 3, "disagree": 0}, "on_each_pair's_order": {"agree": 3, "disagree": 0}, "mean_difference": -3.67, "mean_absolute_difference_as_percent_of_the_mean_size": 9.7, "mean_absolute_difference_in_changes_between_members_as_percent_of_their_mean_size": 7.8}}}, {"quantity": "the polarisation that reverses by the tetragonal structure, in μC/cm²", "methods_and_checks": ["DFT, from structures that the learned potential PET-MAD proposed. Each semilocal functional has its own relaxations, and any other method is a single point on those of r²SCAN+rVV10. The nearest checks against measurements follow, for r²SCAN+rVV10. The polarisation by the tetragonal route, against spontaneous ones inferred from Y-doped HfO2 films: 12% off on 3 values (mark 20%). This met our marks. That polarisation, against √3 times the remanent one of (111) HfO2 films with Ce, Y or Zr: 2.1 times as large on 5 values (mark 20%); the changes are 46% off; 2 of 2 go the right way. This missed our marks. A remanent value counts only the part of a film that is polar and switches."], "members": [{"member": "Hf0.5Zr0.5O2", "note": "No value, as the reversed state relaxed to a structure nearer to the tetragonal phase."}, {"member": "HfO2", "note": "Its own record lists a doubt. In LDA, the reversed state of the route by the tetragonal structure relaxed to a structure nearer to the tetragonal phase.", "r²SCAN+rVV10": 37.4, "r²SCAN": 36.7, "PBEsol": 37.9}, {"member": "ZrO2", "note": "No value, as the reversed state relaxed to a structure nearer to the tetragonal phase."}, {"member": "Hf0.75Zr0.25O2", "note": "Its own record lists a doubt. In LDA, the reversed state of the route by the tetragonal structure relaxed to a structure nearer to the tetragonal phase.", "r²SCAN+rVV10": 37.0, "r²SCAN": 36.3, "PBEsol": 37.5}, {"member": "Hf0.25Zr0.75O2", "note": "Its own record lists a doubt. Of two searches for the stress-free polar phase, before any neutral vacancy was added, the less distorted cell was kept, which lay 18% of the way to another phase or variant. The other, at 44%, was 23 meV per formula unit lower in r²SCAN+rVV10.", "r²SCAN+rVV10": 38.8, "r²SCAN": 38.0, "PBEsol": 39.6, "LDA": 40.0}], "agreement": {"margin": 0.3, "all methods": {"on_each_member's_sign": {"agree": 3, "disagree": 0}, "on_each_pair's_order": {"agree": 3, "disagree": 0}}, "r²SCAN against r²SCAN+rVV10": {"on_each_member's_sign": {"agree": 3, "disagree": 0}, "on_each_pair's_order": {"agree": 3, "disagree": 0}, "mean_difference": -0.733, "mean_absolute_difference_as_percent_of_the_mean_size": 1.9}, "PBEsol against r²SCAN+rVV10": {"on_each_member's_sign": {"agree": 3, "disagree": 0}, "on_each_pair's_order": {"agree": 3, "disagree": 0}, "mean_difference": 0.6, "mean_absolute_difference_as_percent_of_the_mean_size": 1.6}}}, {"quantity": "the polarisation that reverses across the cation planes, in μC/cm²", "methods_and_checks": ["DFT, from structures that the learned potential PET-MAD proposed. Each semilocal functional has its own relaxations, and any other method is a single point on those of r²SCAN+rVV10. The nearest checks against measurements follow, for r²SCAN+rVV10. The polarisation by the tetragonal route, against spontaneous ones inferred from Y-doped HfO2 films: 12% off on 3 values (mark 20%). This met our marks. That polarisation, against √3 times the remanent one of (111) HfO2 films with Ce, Y or Zr: 2.1 times as large on 5 values (mark 20%); the changes are 46% off; 2 of 2 go the right way. This missed our marks. A remanent value counts only the part of a film that is polar and switches."], "members": [{"member": "Hf0.5Zr0.5O2", "note": "Its own record lists a doubt. In LDA, the reversed state of the route across the cation planes relaxed to a structure nearer to the cubic phase.", "r²SCAN+rVV10": 70.7, "r²SCAN": 71.0, "PBEsol": 70.6}, {"member": "HfO2", "r²SCAN+rVV10": 70.2, "r²SCAN": 70.5, "PBEsol": 69.9, "LDA": 70.9}, {"member": "ZrO2", "note": "No value, as the reversed state relaxed to a structure nearer to the tetragonal phase."}, {"member": "Hf0.75Zr0.25O2", "r²SCAN+rVV10": 70.4, "r²SCAN": 70.6, "PBEsol": 70.2, "LDA": 71.6}, {"member": "Hf0.25Zr0.75O2", "note": "No value, as the reversed state relaxed to a structure nearer to the cubic phase."}], "agreement": {"margin": 0.3, "all methods": {"on_each_member's_sign": {"agree": 3, "disagree": 0}, "on_each_pair's_order": {"agree": 1, "disagree": 0, "too_close_to_tell": 2}}, "r²SCAN against r²SCAN+rVV10": {"on_each_member's_sign": {"agree": 3, "disagree": 0}, "on_each_pair's_order": {"agree": 1, "disagree": 0, "too_close_to_tell": 2}, "mean_difference": 0.267, "mean_absolute_difference_as_percent_of_the_mean_size": 0.4, "mean_absolute_difference_in_changes_between_members_as_percent_of_their_mean_size": 20.0}, "PBEsol against r²SCAN+rVV10": {"on_each_member's_sign": {"agree": 3, "disagree": 0}, "on_each_pair's_order": {"agree": 1, "disagree": 0, "too_close_to_tell": 2}, "mean_difference": -0.2, "mean_absolute_difference_as_percent_of_the_mean_size": 0.3, "mean_absolute_difference_in_changes_between_members_as_percent_of_their_mean_size": 40.0}, "LDA against r²SCAN+rVV10": {"on_each_member's_sign": {"agree": 2, "disagree": 0}, "on_each_pair's_order": {"agree": 0, "disagree": 0, "too_close_to_tell": 1}, "mean_difference": 0.95, "mean_absolute_difference_as_percent_of_the_mean_size": 1.4, "mean_absolute_difference_in_changes_between_members_as_percent_of_their_mean_size": null}}}]}